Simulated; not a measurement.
{"formula": "NiSc2B4O10", "space_group": "P2_1/c", "property": "band gap and magnetic moments under pressure", "method": {"name": "r²SCAN+U (U = 2.4 eV on Ni), from cells of slightly less and more volume with the shape and atoms relaxed, at 0 K", "program": "dft", "known_error": "In our tests of r²SCAN on nine mostly stiff crystals without moments, the gap's dE/d ln V was on average 1.0 eV from the measured one and its dE/dP 7 meV per GPa, though a soft crystal's error per GPa can be many times that, and those tests say nothing of a magnet's slopes."}, "notes": ["The remaining notes are on the crystal's structure and ground state.", "In our tests on oxides of divalent Mn or Ni, the gap in r²SCAN with a U was mostly too narrow, by up to 1.8 eV.", "r²SCAN+U can choose the wrong magnetic order, or give one to a crystal that really has none."], "caution": "The crystal's structure or ground state is in some doubt; see the notes after the results.", "structure": {"cell": {"a": 4.402, "b": 7.004, "c": 9.156, "beta": 90.37}, "sites": [["Ni", "2a", 0, 0, 0], ["Sc", "4e", 0.0013, 0.0944, 0.3392], ["B", "4e", 0.462, 0.5935, 0.6681], ["B", "4e", 0.472, 0.2293, 0.58], ["O", "4e", 0.217, 0.0939, 0.8261], ["O", "4e", 0.2391, 0.1009, 0.5331], ["O", "4e", 0.317, 0.0986, 0.1451], ["O", "4e", 0.3185, 0.6616, 0.8041], ["O", "4e", 0.3325, 0.7121, 0.5459]], "relaxed_in": "r²SCAN+U (U = 2.4 eV on Ni)", "starting_structure": "a guess, made by putting other elements into another crystal's structure, and relaxing or resizing it with learned potentials"}, "values": {"gap_slope_with_pressure_meV_per_GPa": 7.1, "gap_slope_with_log_volume_eV": -1.47, "least_direct_gap_slope_with_log_volume_eV": -1.82, "log_moment_slope_with_log_volume": -0.03, "hydrostatic_bulk_modulus_GPa": 209}, "ground_state": {"method": "r²SCAN+U", "program": "dft", "energy_above_hull_meV_per_atom": 0, "band_gap_eV": 3.8, "magnetic_order": "ferromagnetic", "kind_of_order_is_decided_in_this_method": false}, "notes_on_the_results": {"notes": ["With 2% less and more volume (steps of 0.02 in ln V), and the shape and atoms relaxed, in the same magnetic order, the pressure changes by +4.39 and −3.97 GPa, which is a bulk modulus of 209 GPa. Each 1% of volume changes a by 0.36%, b by 0.38% and c by 0.26%, and the angles too.", "The r²SCAN+U gap changes by +28 meV when squeezed and by −31 meV when stretched, so dE/d ln V is −1.47 eV and dE/dP is 7.1 meV per GPa.", "The least direct gap changes by +37 meV when squeezed and by −36 meV when stretched, so its dE/d ln V is −1.82 eV and its dE/dP is 8.7 meV per GPa.", "The integral of the spin density's size, which is 0.12 μB per atom, changes by +0.05% when squeezed and by −0.06% when stretched, so d ln m/d ln V is −0.03. The net moment doesn't change.", "The remaining notes are on the crystal's structure and ground state.", "The magnetic order is undecided, since the lowest states are too close to rank with confidence.", "The gap depends on the order: in r²SCAN+U and on the same k-points, another state, with opposed spins and no net moment, has a gap that is 0.13 eV wider."]}, "run_times": {"this_property": ["r²SCAN+U relaxation in a fixed cell, 7 runs (34 atoms, 144 k-points, spin-polarised): from 41 s (4 steps) to 2.7 min (5 steps) on 16 vCPUs, summing to 11 min.", "r²SCAN+U single point with band energies, 3 runs (34 atoms, 144 k-points, spin-polarised): from 19 s (bands at 49 k-points) to 31 s (bands at 65 k-points) on 16 vCPUs (AMD EPYC), summing to 72 s.", "Together these used 3.3 vCPU-hours."]}}